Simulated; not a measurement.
{"formula": "C16H15CdClN2O2S", "space_group": "P-1", "property": "electric field gradients and quadrupole couplings", "method": {"name": "r²SCAN+rVV10", "program": "dft", "known_error": "In our tests on 74 crystals, 83 quadrupole couplings of various elements lay typically 10% from the measured ones, and within 25% four times in five, though small ones can be far off."}, "notes": ["The gradients are for atoms at rest. Vzz is the tensor's principal value of largest size. A coupling is the size of eQVzz/h, for the isotope's tabulated quadrupole moment Q (Stone, IAEA, INDC(NDS)-0833, 2021). A site's number counts its element's sites in the structure's order.", "Our tests had no ²H, and no ¹⁴N in a molecule. Where water or a CH₃, NH₃ or NH₄ group turns, a measured coupling is an average, and can be far smaller.", "The remaining notes are on the crystal's structure and ground state.", "The gap in r²SCAN+rVV10 is typically 20 to 30% too narrow, by our tests."], "caution": "Some of these results are doubtful; see the notes after them.", "values": {"sites": {"N1": {"Vzz_1e21_V_per_m2": -3.08, "asymmetry": 0.22, "isotope": "14N", "quadrupole_coupling_size_MHz": 1.52, "highest_NQR_line_MHz": 1.23}, "N2": {"Vzz_1e21_V_per_m2": 3.22, "asymmetry": 0.7, "isotope": "14N", "quadrupole_coupling_size_MHz": 1.59, "highest_NQR_line_MHz": 1.47}, "H1": {"Vzz_1e21_V_per_m2": 2.83, "asymmetry": 0.07, "isotope": "2H", "quadrupole_coupling_size_MHz": 0.196, "highest_NQR_line_MHz": 0.15}, "H2": {"Vzz_1e21_V_per_m2": 2.83, "asymmetry": 0.08, "isotope": "2H", "quadrupole_coupling_size_MHz": 0.196, "highest_NQR_line_MHz": 0.151}, "H3": {"Vzz_1e21_V_per_m2": 2.91, "asymmetry": 0.07, "isotope": "2H", "quadrupole_coupling_size_MHz": 0.201, "highest_NQR_line_MHz": 0.154}, "H4": {"Vzz_1e21_V_per_m2": 2.81, "asymmetry": 0.03, "isotope": "2H", "quadrupole_coupling_size_MHz": 0.194, "highest_NQR_line_MHz": 0.147}, "H5": {"Vzz_1e21_V_per_m2": 2.83, "asymmetry": 0.08, "isotope": "2H", "quadrupole_coupling_size_MHz": 0.195, "highest_NQR_line_MHz": 0.15}, "H6": {"Vzz_1e21_V_per_m2": 2.81, "asymmetry": 0.04, "isotope": "2H", "quadrupole_coupling_size_MHz": 0.194, "highest_NQR_line_MHz": 0.148}, "H7": {"Vzz_1e21_V_per_m2": 2.67, "asymmetry": 0.17, "isotope": "2H", "quadrupole_coupling_size_MHz": 0.185, "highest_NQR_line_MHz": 0.146}, "H8": {"Vzz_1e21_V_per_m2": 2.74, "asymmetry": 0.02, "isotope": "2H", "quadrupole_coupling_size_MHz": 0.19, "highest_NQR_line_MHz": 0.143}, "H9": {"Vzz_1e21_V_per_m2": 2.72, "asymmetry": 0.1, "isotope": "2H", "quadrupole_coupling_size_MHz": 0.188, "highest_NQR_line_MHz": 0.146}, "H10": {"Vzz_1e21_V_per_m2": 2.64, "asymmetry": 0.08, "isotope": "2H", "quadrupole_coupling_size_MHz": 0.182, "highest_NQR_line_MHz": 0.14}, "H11": {"Vzz_1e21_V_per_m2": 2.69, "asymmetry": 0.09, "isotope": "2H", "quadrupole_coupling_size_MHz": 0.186, "highest_NQR_line_MHz": 0.143}, "H12": {"Vzz_1e21_V_per_m2": 2.88, "asymmetry": 0.08, "isotope": "2H", "quadrupole_coupling_size_MHz": 0.199, "highest_NQR_line_MHz": 0.153}, "H13": {"Vzz_1e21_V_per_m2": 2.99, "asymmetry": 0.08, "isotope": "2H", "quadrupole_coupling_size_MHz": 0.207, "highest_NQR_line_MHz": 0.159}, "H14": {"Vzz_1e21_V_per_m2": 2.72, "asymmetry": 0.1, "isotope": "2H", "quadrupole_coupling_size_MHz": 0.188, "highest_NQR_line_MHz": 0.146}, "H15": {"Vzz_1e21_V_per_m2": 2.81, "asymmetry": 0.08, "isotope": "2H", "quadrupole_coupling_size_MHz": 0.194, "highest_NQR_line_MHz": 0.149}, "Cd": {"Vzz_1e21_V_per_m2": -5.34, "asymmetry": 0.94}, "C1": {"Vzz_1e21_V_per_m2": 2.9, "asymmetry": 0.04}, "C2": {"Vzz_1e21_V_per_m2": -3.27, "asymmetry": 0.05}, "C3": {"Vzz_1e21_V_per_m2": 2.51, "asymmetry": 0.34}, "C4": {"Vzz_1e21_V_per_m2": 2.79, "asymmetry": 0.12}, "C5": {"Vzz_1e21_V_per_m2": 3.07, "asymmetry": 0.21}, "C6": {"Vzz_1e21_V_per_m2": 2.38, "asymmetry": 0.26}, "C7": {"Vzz_1e21_V_per_m2": -2.89, "asymmetry": 0.23}, "C8": {"Vzz_1e21_V_per_m2": 0.77, "asymmetry": 0.24}, "C9": {"Vzz_1e21_V_per_m2": 3.96, "asymmetry": 0.71}, "C10": {"Vzz_1e21_V_per_m2": 5.06, "asymmetry": 0.11}, "C11": {"Vzz_1e21_V_per_m2": 2.54, "asymmetry": 0.15}, "C12": {"Vzz_1e21_V_per_m2": 2.2, "asymmetry": 0.35}, "C13": {"Vzz_1e21_V_per_m2": 1.21, "asymmetry": 0.75}, "C14": {"Vzz_1e21_V_per_m2": -2.54, "asymmetry": 0.93}, "C15": {"Vzz_1e21_V_per_m2": -3.04, "asymmetry": 0.72}, "C16": {"Vzz_1e21_V_per_m2": 2.89, "asymmetry": 0.36}, "O1": {"Vzz_1e21_V_per_m2": 12.0, "asymmetry": 0.7, "isotope": "17O", "quadrupole_coupling_size_MHz": 7.41, "highest_NQR_line_MHz": 2.06}, "O2": {"Vzz_1e21_V_per_m2": 17.0, "asymmetry": 0.85, "isotope": "17O", "quadrupole_coupling_size_MHz": 10.5, "highest_NQR_line_MHz": 2.85}, "S": {"Vzz_1e21_V_per_m2": 21.1, "asymmetry": 0.24, "isotope": "33S", "quadrupole_coupling_size_MHz": 35.3, "highest_NQR_line_MHz": 17.8}, "Cl": {"Vzz_1e21_V_per_m2": -6.37, "asymmetry": 0.81, "Vzz_axis": "at 50° to the line to its nearest atom, an H", "isotope": "35Cl", "quadrupole_coupling_size_MHz": 12.6, "highest_NQR_line_MHz": 6.94}}}, "structure": {"cell": {"a": 9.041, "b": 9.139, "c": 10.596, "alpha": 72.44, "beta": 78.63, "gamma": 83.79}, "sites": [["N", "2i", 0.143, 0.1251, 0.4588], ["N", "2i", 0.2141, 0.0309, 0.0307], ["H", "2i", 0.0141, 0.7173, 0.3321], ["H", "2i", 0.0375, 0.2197, 0.1371], ["H", "2i", 0.1351, 0.5784, -0.0282], ["H", "2i", 0.1786, 0.3979, 0.2128], ["H", "2i", 0.1634, 0.0827, 0.774], ["H", "2i", 0.1736, 0.4927, 0.3365], ["H", "2i", 0.2176, 0.0239, 0.1292], ["H", "2i", 0.3108, 0.5358, 0.188], ["H", "2i", 0.2666, 0.3158, 0.5892], ["H", "2i", 0.3154, 0.9308, 0.8824], ["H", "2i", 0.3795, 0.4787, 0.5145], ["H", "2i", 0.3177, 0.4581, 0.7321], ["H", "2i", 0.3297, 0.4591, 0.9625], ["H", "2i", 0.3964, 0.3284, 0.4361], ["H", "2i", 0.4999, 0.2725, 0.0953], ["Cd", "2i", 0.3243, 0.9387, 0.4573], ["C", "2i", -0.0018, 0.27, 0.7706], ["C", "2i", 0.027, 0.1921, 0.4416], ["C", "2i", 0.0269, 0.2343, 0.0336], ["C", "2i", 0.0714, 0.6524, 0.0284], ["C", "2i", 0.0871, 0.6312, 0.1615], ["C", "2i", 0.0983, 0.1563, 0.8306], ["C", "2i", 0.1138, 0.1395, 0.9627], ["C", "2i", 0.1929, 0.5079, 0.2285], ["C", "2i", 0.3097, 0.9323, 0.9852], ["C", "2i", 0.3761, 0.3551, 0.5315], ["C", "2i", 0.3965, 0.3784, 0.7872], ["C", "2i", 0.4014, 0.3777, 0.9194], ["C", "2i", 0.4064, 0.829, 0.0644], ["C", "2i", 0.4053, 0.8278, 0.2001], ["C", "2i", 0.4901, 0.2786, 0.7287], ["C", "2i", 0.4965, 0.2752, 0.993], ["O", "2i", 0.3142, 0.9189, 0.2552], ["O", "2i", 0.4949, 0.2731, 0.6006], ["S", "2i", 0.1311, 0.7088, 0.5833], ["Cl", "2i", 0.44, 0.8855, 0.6659]], "relaxed_in": "r²SCAN+rVV10", "starting_structure": "a measured one from the Crystallography Open Database"}, "ground_state": {"method": "r²SCAN+rVV10", "program": "dft", "energy_above_hull_meV_per_atom": 221, "magnetic_order": "none"}, "notes_on_the_results": {"notes": ["By Löwdin's projections, Cl's p orbital along the axis of Vzz holds 1.96 electrons, and the two across it 1.87 each on average. These counts move charge from anions to cations, so they compare only between sites with like neighbours, and to about 0.03 electron. In our tests an imbalance of under 0.2 electron followed the gradient poorly.", "Where the asymmetry is near 1, Vzz's sign and axis say little.", "The remaining notes are on the crystal's structure and ground state.", "Its volume ends 6% smaller and its cell's b ends 6% shorter than in the measured structure from which it began. The calculation leaves out thermal and zero-point expansion."]}, "run_times": {"this_property": ["r²SCAN+rVV10 single point with electric field gradients (76 atoms, 48 k-points): 43 s on 16 vCPUs (AMD EPYC).", "r²SCAN+rVV10 single point (76 atoms, 48 k-points): 60 s on 16 vCPUs (AMD EPYC).", "Together these used 27 vCPU-minutes."]}}